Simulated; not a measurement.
{"formula": "Li4InOsO6", "space_group": "C2", "property": "magnetic ground state among collinear orders", "method": {"name": "r²SCAN", "program": "dft", "known_error": "On insulators without a U in our tests, it told rightly whether a magnet has a net moment or is an antiferromagnet in 124 of 135, missed measured ordered moments by 0.4 μB on average, and gave an order to 9 of 22 that really have none. Its competing phases and elements may have used any of our builds. Put on one zero, their energies agreed within 0.13 meV per atom in nine of ten, but about one magnetic run in fifty ended in another state."}, "notes": ["The moments are spins alone, and a site's is that within a sphere whose radius is about 0.4 of its atom's shortest bond. That holds only a third to three quarters of a 4d or 5d ion's spin.", "A label such as O1 counts that element's sites, in the structure's order.", "The values with spin–orbit coupling rest on a further run, with no atom moved and the spins started along c. All the others leave it out.", "With spin–orbit coupling a gap in r²SCAN is usually too narrow, so it needn't be nearer the real one than the gap without.", "The magnetic orders were compared without spin–orbit coupling, which is strong on Os, and can change which is lowest."], "caution": "Some of these results are doubtful; see the notes after them.", "structure": {"cell": {"a": 5.28, "b": 9.192, "c": 5.148, "beta": 109.55}, "sites": [["Li", "2a", 0, 0, 0], ["Li", "2a", 0, 0.3192, 0], ["Li", "2a", 0, 0.6333, 0], ["Li", "2b", 0, 0.1532, 0.5], ["In", "2b", 0, 0.8188, 0.5], ["Os", "2b", 0, 0.4862, 0.5], ["O", "4c", 0.232, 0.486, 0.2686], ["O", "4c", 0.2303, 0.3358, 0.7363], ["O", "4c", 0.2284, 0.6407, 0.7387]], "relaxed_in": "r²SCAN", "starting_structure": "a calculated one from the Open Quantum Materials Database"}, "values": {"magnetic_order": "antiferromagnetic", "kind_of_order_is_decided_in_this_method": true, "net_moment_μB_per_formula_unit": 0.0, "site_moments_μB": {"Os": [1.4, -1.4], "O1": [0.11, -0.11], "O2": [0.11, -0.11], "O3": [0.1, -0.1]}, "with_spin_orbit": {"sizes_of_spin_moments_μB": {"Os": 1.36}}, "without_it_on_the_same_k_points": {"sizes_of_spin_moments_μB": {"Os": 1.41}}, "list_of_orders": [{"order": "the ground state's order (spins opposed in none of the Os–Os pairs at 5.16 Å, all at 5.28 Å and half at 5.30 Å)", "energy_meV_per_magnetic_atom": -28}, {"order": "spins opposed in all of the Os–Os pairs at 5.16 Å, all at 5.28 Å and half at 5.30 Å", "energy_meV_per_magnetic_atom": -27}, {"order": "spins opposed in all of the Os–Os pairs at 5.16 Å, none at 5.28 Å and all at 5.30 Å", "energy_meV_per_magnetic_atom": -26}, {"order": "spins opposed in none of the Os–Os pairs at 5.16 Å, none at 5.28 Å and all at 5.30 Å", "energy_meV_per_magnetic_atom": -23}, {"order": "parallel spins", "energy_meV_per_magnetic_atom": 0}]}, "ground_state": {"method": "r²SCAN", "program": "dft", "energy_above_hull_meV_per_atom": 21}, "notes_on_the_results": {"notes": ["By their coarse meshes of k-points, the list's energies can be several meV off.", "Spins are parallel out to 5.15 Å, and opposed in all of the Os–Os pairs at 5.28 Å and in half at 5.30 Å. The spins form alternating (110) layers, 4.4 Å apart.", "This is the lowest state found from seven collinear starts. The list's distances and energies, per Os, are from rougher runs with fewer k-points, on the structure relaxed from parallel spins. With the two compared states relaxed and with the full k-points, this state lies 28 meV per Os below parallel spins. The list leaves out further states, from −4.9 up.", "By our own fit to the orders' energies, the couplings compete. So a non-collinear order, which this search leaves out, is likely to be lower.", "Without a U, the gap in r²SCAN of a compound with moments on an open d shell can be several times too narrow."]}}